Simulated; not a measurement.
{"subject": "Segregation of F to the coincidence interface of Rh(111) with Ti(0001)", "series": ["Guests at the coincidence interface of Rh(111) with Ti(0001), in which the guest changes", "F at the interfaces of Rh (fcc), in which the other material or the faces that meet changes"], "method": "Plane-wave PAW r²SCAN, at a cutoff of 570 eV, with no spin–orbit coupling, zero-point energy or entropy. The periodic cell has 148 sites and one guest for every 1.00 nm² of the interface, 10.7 Å from its images. Its size is fixed, and its second interface, whose atoms are held, is 13.2 Å away across the Rh. The learned potential PET-MAD proposed forms at the interface from 72 starts. r²SCAN relaxed 6 of those forms, mostly the likeliest to be lowest. The perfect crystal, in a cell of 108 sites, was searched likewise. The starts had the guest both on sites and in holes, and an atom that it replaces goes to the perfect crystal. A guest beside a vacancy wasn't tried, and a large one may lie lower there. Nor was it tried on the sites of the Ti or inside that, where it may lie lower. Relaxations ran to 0.015 eV/Å, looser than the program's default, on 4 k-points with a Gaussian smearing of 0.25 eV. Each energy is a single point on 25 k-points, at a smearing of 0.15 eV, with a search for lower electronic states, extrapolated to no smearing. In those the program solves a few k-points and interpolates to the rest, which isn't its default, and the search's trials take a coarser mesh. The other cells' meshes are about as dense. The other methods are such single points on r²SCAN's lowest structures, scaled to their own volume of Rh: PBEsol (510 eV, lengths × 0.9943) and RPBE (510 eV, lengths × 1.0142). Neighbours are an element's atoms up to 1.25 times as far as its nearest. A Bader charge is left out where the program warned that the basins are ill-defined. A segregation energy is a form's energy less that of the guest's lowest form in the perfect crystal, so a negative one means that the interface binds it. Whether the guest would dissolve or precipitate isn't tested.", "known_errors": "In our tests on 6 cases at interfaces, twice the area moved the lowest segregation energy by 0.04 eV on average (8% of the mean size, and at most 0.11 eV), and the change in the work of separation by 0.07 eV on average (8% of the mean size, and at most 0.18 eV). Harder searches on other potentials found a form over 0.05 eV lower, in the bulk or at the interface, in none of 20 random cases, and on the faces in 4 of 20. None of those tests had a compound wire or SiO2. ", "lab_check": "Too few measurements could be compared to pass or fail our segregation energies at interfaces. Against the only one, a loosely measured enthalpy at Al's interface with Al₂O₃, r²SCAN bound the guest too weakly, by 57% of the measured size.", "clean_interface": {"method": "r²SCAN", "surface_cells_of_wire_and_partner": [16, 13], "angle_between_their_shortest_lattice_vectors_deg": 13.9, "wire_strain_percent": 0, "partner_principal_strains_percent": [1.6, 1.6], "wire_thickness_A": 13.2, "partner_thickness_A": 9.0, "wire_atoms_in_a_full_layer": 16, "wire_atoms_added_at_the_interface": 0, "wires_outer_layers": [{"atoms": 16, "spacing_from_the_partners_first_layer_A": 2.08}], "pairs_across_the_interface": {"Rh-Ti": {"shortest_A": 2.28, "within_3.62_A": {"pairs_per_nm2": 54.0, "mean_A": 2.86}}}, "work_of_separation_J_m2": 5.47, "work_of_parting_one_layer_within_the_wire_J_m2": 3.25, "found_by": "learned potentials' searches over translations and the number of the wire's atoms, with the lowest forms relaxed in r²SCAN. The orientation and termination were chosen, and the interface was kept sharp."}, "doubts": ["Some of these results are doubtful; see the notes after them."], "in_the_perfect_crystal": [{"form": "in place of Rh", "r²SCAN": {"site_without_the_guest": {"neighbours": "12 Rh at a mean 2.69 Å", "Voronoi_volume_A3": 13.7}, "guest_off_that_site_A": 0.56, "guest_to_neighbours_A": {"Rh": [2.29, 2.31, 2.31, 2.75, 2.75, 2.76, 2.76, 2.77, 2.77]}, "guest_Voronoi_volume_A3": 13.7, "largest_move_of_the_host_A": 0.06, "guest_Bader_charge_e": -0.68, "guest_Hirshfeld_moment_muB": 0.0}, "PBEsol": {"guest_Hirshfeld_moment_muB": 0.0}, "RPBE": {"guest_Hirshfeld_moment_muB": 0.0}}, {"form": "interstitial", "r²SCAN": {"nearest_site_of_the_clean_cell_A": 1.64, "guest_to_neighbours_A": {"Rh": [1.99, 1.99, 1.99, 1.99]}, "guest_Voronoi_volume_A3": 11.0, "largest_move_of_the_host_A": 0.34, "guest_Bader_charge_e": -0.65, "guest_Hirshfeld_moment_muB": 0.0, "above_the_lowest_eV": 1.42}}], "at_the_interface": [{"form": "interstitial, 1.4 Å from the plane, towards the Ti", "such_places_per_nm2": 1.0, "r²SCAN": {"nearest_site_of_the_clean_cell_A": 1.82, "guest_to_neighbours_A": {"Ti": [2.0, 2.0, 2.0, 2.02]}, "guest_Voronoi_volume_A3": 11.8, "largest_move_of_the_host_A": 0.19, "guest_Hirshfeld_moment_muB": 0.0, "segregation_energy_eV": -4.48}, "PBEsol": {"guest_Hirshfeld_moment_muB": 0.0}, "RPBE": {"guest_Hirshfeld_moment_muB": 0.0}}, {"form": "interstitial, 1.4 Å from the plane, towards the Ti", "such_places_per_nm2": 3.0, "r²SCAN": {"nearest_site_of_the_clean_cell_A": 1.58, "guest_to_neighbours_A": {"Ti": [1.98, 1.99, 2.02, 2.02]}, "guest_Voronoi_volume_A3": 11.7, "largest_move_of_the_host_A": 0.41, "guest_Hirshfeld_moment_muB": 0.0, "segregation_energy_eV": -4.29}}, {"form": "interstitial, 1.4 Å from the plane, towards the Ti", "such_places_per_nm2": 3.0, "r²SCAN": {"nearest_site_of_the_clean_cell_A": 1.4, "guest_to_neighbours_A": {"Ti": [1.98, 2.0, 2.01, 2.03]}, "guest_Voronoi_volume_A3": 11.9, "largest_move_of_the_host_A": 0.63, "guest_Hirshfeld_moment_muB": 0.0, "segregation_energy_eV": -4.14}}, {"form": "interstitial, 1.5 Å from the plane, towards the Ti", "such_places_per_nm2": 3.0, "r²SCAN": {"nearest_site_of_the_clean_cell_A": 1.75, "guest_to_neighbours_A": {"Ti": [1.97, 1.97, 1.97, 1.99]}, "guest_Voronoi_volume_A3": 11.3, "largest_move_of_the_host_A": 0.24, "guest_Hirshfeld_moment_muB": 0.0, "segregation_energy_eV": -4.0}}, {"form": "interstitial, 1.5 Å from the plane, towards the Ti", "such_places_per_nm2": 3.0, "r²SCAN": {"nearest_site_of_the_clean_cell_A": 1.57, "guest_to_neighbours_A": {"Ti": [1.97, 1.98, 2.02, 2.08]}, "guest_Voronoi_volume_A3": 11.8, "largest_move_of_the_host_A": 0.41, "guest_Hirshfeld_moment_muB": 0.0, "segregation_energy_eV": -3.98}}], "lowest_form": {"segregation_energy_eV": {"r²SCAN": -4.48, "PBEsol": -4.65, "RPBE": -4.13}, "agreement": "The methods agree on the sign. In r²SCAN, PBEsol and RPBE the interface binds the guest. They span 0.52 eV, or 11% of the largest."}, "cohesion": {"method": "The cell is parted between its two materials by 13 Å of vacuum, with a dipole correction, and relaxed. The change in the work of separation is the guest's energy on the faces less that in its lowest form at the interface (Rice and Wang's measure), so a positive one strengthens it and a negative one embrittles it. This is ideal brittle parting, with no plasticity, and it matters only as far as the guest gathers there. r²SCAN relaxed 3 of the potential's forms on the faces. The two materials stay joined at the cell's second interface.", "lab_check": "This sort missed its lab check, of the sign of a guest's effect on adhesion. With the guest in the lowest form that counted on either face, r²SCAN (in some cases r²SCAN+rVV10) had the right sign in 12 of 13 cases where it lowers a measured adhesion, and in 6 of 11 where it raises one (3 of 11 before we found values on oxides' faces unsound, and stopped counting them). With the guest kept on the wire's face those were 9 of 13 and 9 of 11. Most of the measurements are loose, and a bare face can be far more reactive than a real one.", "doubts": ["Some of these results are doubtful; see the notes after them."], "with_the_guest_on_the_face_of_the_wire": {"form": "added, 1.6 Å beyond the outermost plane of the face of Rh", "r²SCAN": {"guest_to_neighbours_A": {"Rh": [2.23, 2.23, 2.23]}, "largest_move_of_the_host_A": 0.05, "guest_Bader_charge_e": -0.65, "guest_Hirshfeld_moment_muB": 0.01, "change_in_work_function_eV": 0.17, "segregation_energy_eV": -3.73}, "PBEsol": {"guest_Hirshfeld_moment_muB": 0.0}, "RPBE": {"guest_Hirshfeld_moment_muB": 0.0}, "change_in_work_of_separation_eV_per_guest": {"r²SCAN": 0.76, "PBEsol": 0.69, "RPBE": 0.53}, "at_this_coverage": {"r²SCAN": {"J_m2": 0.12, "percent_of_the_clean_work": 2.2}}, "agreement": "The methods agree on the sign. In r²SCAN, PBEsol and RPBE it raises the work of this parting, which isn't the easiest. They span 0.23 eV, or 30% of the largest."}, "with_the_guest_on_the_face_of_the_other_material": {"form": "added, 1.2 Å beyond the outermost plane of the face of Ti", "r²SCAN": {"guest_to_neighbours_A": {"Ti": [2.08, 2.08, 2.09]}, "largest_move_of_the_host_A": 0.12, "guest_Hirshfeld_moment_muB": 0.05, "change_in_work_function_eV": -0.05, "segregation_energy_eV": -6.67}, "PBEsol": {"guest_Hirshfeld_moment_muB": 0.02}, "RPBE": {"guest_Hirshfeld_moment_muB": 0.03}, "change_in_work_of_separation_eV_per_guest": {"r²SCAN": -2.19, "PBEsol": -2.33, "RPBE": -2.36}, "at_this_coverage": {"r²SCAN": {"J_m2": -0.35, "percent_of_the_clean_work": -6.4}}, "agreement": "The methods agree on the sign. In r²SCAN, PBEsol and RPBE it lowers the work of separation of the interface. They span 0.17 eV, or 7% of the largest."}, "notes_on_the_results": {"doubts": ["In r²SCAN, PBEsol and RPBE, on the faces, the cell without the guest is magnetic, and the guest can change its moments.", "The clean Rh parts more easily within itself, so this isn't where the joint would break, and its own atoms may also gain by staying on the other face."]}}, "structure": {"about": "The lowest form at the interface, relaxed in r²SCAN, in Å, from the guest outwards. The interface is normal to z.", "cell": [[10.749, 0.0, 0.0], [-5.375, 9.309, 0.0], [-5.375, 3.103, 22.149]], "atoms": "F 0.00 0.00 0.00; Ti -1.32 -1.46 -0.39; Ti -0.60 1.87 -0.39; Ti 1.92 -0.42 -0.39; Ti 0.00 0.00 2.02; Rh -1.37 -0.70 -2.57; Rh 1.29 -0.83 -2.57; Rh 0.07 1.54 -2.57; Ti -3.34 0.89 -0.31; Ti 2.44 2.45 -0.31; Ti 0.90 -3.34 -0.31; Ti -2.90 -0.72 1.96; Ti 2.08 -2.15 1.96; Ti 0.83 2.88 1.96; Ti -0.85 -2.91 1.97; Ti -2.10 2.19 1.97; Ti 2.95 0.72 1.97; Rh -0.09 -3.10 -2.41; Rh 2.73 1.48 -2.41; Rh -2.65 1.63 -2.41; Ti -4.14 -1.99 -0.31; Ti -1.25 -1.23 4.26; Ti 3.79 -2.59 -0.30; Ti 1.69 -0.46 4.26; Ti 0.35 4.58 -0.30; Ti -0.44 1.70 4.26; Ti -2.57 3.91 -0.32; Ti -2.10 -4.18 -0.32; Ti 4.67 0.27 -0.32; Rh 3.97 -0.84 -2.37; Rh -2.71 -3.01 -2.36; Rh -1.26 3.86 -2.36; Rh 2.63 -3.17 -2.37; Rh 1.43 3.87 -2.37; Rh -4.06 -0.69 -2.37; Rh 0.00 0.00 -4.76; Rh -1.37 -2.31 -4.71; Rh 2.69 -0.03 -4.71; Rh -1.32 2.34 -4.71; Rh 1.34 -2.37 -4.71; Rh 1.38 2.34 -4.71; Rh -2.72 0.03 -4.71; Ti 2.43 2.37 4.28; Ti -3.27 0.92 4.28; Ti 0.83 -3.29 4.28; Ti -4.94 1.44 2.00; Ti 4.97 -1.42 1.95; Rh -5.36 1.58 -2.37; Rh -4.07 3.88 -2.37; Ti -5.37 3.10 -0.25; Ti 3.72 -2.60 4.31; Ti 0.39 4.52 4.30; Ti -4.11 -1.92 4.30; Ti 4.12 -4.30 1.95; Ti -2.51 3.83 4.31; Ti -4.15 4.31 2.00; Ti 0.00 0.00 6.50; Rh -0.01 -4.65 -4.67; Rh 4.04 2.32 -4.67; Rh -4.03 2.34 -4.67; Rh 4.03 -2.35 -4.66; Rh 5.37 -3.10 -2.35; Rh -0.01 -1.56 -6.89; Rh 1.35 0.78 -6.89; Rh -1.35 0.79 -6.89; Rh 5.36 -0.01 -4.66; Rh 2.71 -4.66 -4.66; Ti 2.08 -2.06 6.58; Ti -2.83 -0.76 6.58; Ti 0.75 2.83 6.58; Ti -0.93 -2.91 6.56; Ti 2.99 0.65 6.56; Ti -2.06 2.26 6.56; Ti -6.17 0.26 4.31; Rh 2.69 -1.57 -6.87; Rh -2.70 -1.54 -6.87; Rh 0.01 3.11 -6.87; Ti -5.38 3.10 4.34; Rh -1.35 -3.88 -6.87; Rh 4.03 0.78 -6.87; Rh -2.69 3.11 -6.87; Rh 1.34 -3.89 -6.87; Rh 2.70 3.11 -6.87; Rh -4.05 0.79 -6.87; Rh -6.70 3.85 -2.37; Ti -7.03 3.56 2.00; Ti 7.04 -3.59 1.95; Ti -4.80 1.41 6.57; Ti 5.05 -1.45 6.55; Ti -3.78 -3.65 6.55; Ti -1.27 5.10 6.55; Rh 6.70 -2.31 -4.66; Rh 5.39 -4.64 -4.66; Rh 1.32 -0.75 8.61; Rh -1.31 -0.77 8.61; Rh -0.01 1.52 8.61; Rh 5.37 -1.55 -6.86; Rh 4.03 -3.88 -6.86; Ti -4.19 4.45 6.57; Rh 1.35 -0.78 -9.04; Rh -1.36 -0.77 -9.04; Rh 0.01 1.56 -9.04; Rh 0.10 -3.09 8.65; Rh 2.63 1.63 8.65; Rh -2.73 1.46 8.65; Rh -5.38 3.11 -6.87; Rh 3.94 -0.78 8.61; Rh -2.64 -3.02 8.61; Rh -1.30 3.80 8.61; Rh -0.02 -3.11 -9.05; Rh 2.70 1.54 -9.05; Rh -2.69 1.57 -9.05; Rh 2.71 -3.20 8.62; Rh -4.13 -0.74 8.62; Rh 1.42 3.95 8.62; Rh 2.68 -3.10 -9.05; Rh 4.04 -0.78 -9.05; Ti -7.44 5.22 4.30; Ti -7.13 3.46 6.57; Rh -4.00 3.78 8.74; Rh 6.72 -3.87 -6.86; Rh 8.06 -4.63 -4.66; Rh -5.48 1.58 8.74; Rh 5.37 -3.10 8.59; Rh 1.34 -5.42 -9.06; Rh 5.38 1.56 -9.06; Rh 5.37 -3.10 -9.05; Rh 0.01 -1.55 10.90; Rh 1.34 0.79 10.90; Rh -1.35 0.77 10.90; Rh 4.03 -5.41 -9.05; Rh 6.72 -0.77 -9.05; Rh 2.69 -1.57 10.90; Rh -2.71 -1.54 10.90; Rh 0.02 3.12 10.90; Rh -2.66 3.08 10.93; Rh -6.64 3.96 8.74; Rh -4.07 0.77 10.93; Rh -1.33 5.42 10.90; Rh -5.40 -1.56 10.90; Rh 8.05 -3.11 -9.05; Rh 6.72 -5.43 -9.05; Rh -5.38 3.11 10.96; Rh -4.00 5.41 10.93; Rh -6.76 0.76 10.93; Rh -8.05 3.14 10.93; Rh -6.71 5.47 10.93; Rh 9.40 -5.44 -9.06; Rh -9.40 5.46 10.90"}, "notes_on_the_results": {"doubts": ["Some forms at the interface were set aside, since their host stayed below the clean cell's energy without the guest. So that cell isn't its own lowest form."]}, "run_times": ["relaxations with the learned potential PET-MAD, which propose the guest's sites, 4 runs (108 to 148 atoms): 100 to 750 s each on 16 vCPUs (AMD EPYC).", "r²SCAN relaxation, 3 runs (108 to 109 atoms): 225 to 236 s each on 8 vCPUs (AMD EPYC, Intel Xeon).", "r²SCAN single point, with a search for lower electronic states, in the DFT code, 6 runs (108 to 149 atoms): 41 to 75 s each on one H100.", "r²SCAN single point, with a search for lower electronic states, in the DFT code (108 atoms): 43 s on one H200.", "PBEsol stresses of the perfect crystal, for its lattice, in the DFT code (1 atoms): 6 s on 16 vCPUs (AMD EPYC).", "PBEsol single point, with a search for lower electronic states, in the DFT code, 2 runs (108 atoms): 21 to 34 s each on one H200.", "RPBE stresses of the perfect crystal, for its lattice, in the DFT code (1 atoms): 5 s on 16 vCPUs (AMD EPYC).", "RPBE single point, with a search for lower electronic states, in the DFT code, 7 runs (108 to 149 atoms): 32 to 82 s each on one H100.", "RPBE single point, with a search for lower electronic states, in the DFT code (108 atoms): 23 s on one H200.", "r²SCAN relaxation, 10 runs (148 to 149 atoms): 334 to 1,082 s each on 16 vCPUs (AMD EPYC, AMD EPYC 9755, Intel Xeon).", "r²SCAN single point, with a search for lower electronic states, in the DFT code, in which at least one calculation stopped for want of memory, 2 runs: 106 to 151 s each on 16 vCPUs (Intel Xeon).", "r²SCAN single point, with a search for lower electronic states, in the DFT code, 2 runs (148 to 149 atoms): 1,679 to 5,629 s each on 32 vCPUs (AMD EPYC, Intel Xeon).", "r²SCAN single point, with a search for lower electronic states, in the DFT code, 4 runs (149 atoms): 1,879 to 3,342 s each on 16 vCPUs (AMD EPYC, Intel Xeon).", "PBEsol single point, with a search for lower electronic states, in the DFT code, 6 runs (148 to 149 atoms): 53 to 91 s each on one H100.", "r²SCAN relaxation, 5 runs (148 to 149 atoms): 50 to 56 s each on one H100."]}